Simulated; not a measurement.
{"formula": "BaCaGa4O8", "space_group": "Imm2", "property": "point defect", "of": {"defect": "Co on Ga's site"}, "method": {"name": "HSE06 supercell at one k-point, with the atoms held where r²SCAN left them after a search in PBEsol, and corrected for its size", "program": "VASP 6.6.1, with our DFT code for the band gap and the permittivities, and pydefect 0.10.1 for the correction", "known_error": "Twelve levels of V to Ni in five semiconductors, none an oxide or halide, lay 0.2 eV too near the valence band on average and up to 0.75."}, "notes": ["Charges from +4 to −2 were calculated, in a supercell of 56 atoms whose images lie 9.7 Å apart. There, at one mean-value k-point, away from Γ, VASP relaxed 38 defect structures with PBEsol, and then, with r²SCAN, the best at each charge that the defect held. A relaxation stops, often at its first step in the second functional, once it is predicted to gain under 4 meV more in the first or 8 meV in the second, and that gain is counted. One that runs out of steps may have up to 50 meV left. The size correction (after Kumagai and Oba) uses a static permittivity of 10.9 to 11.9 by axis.", "Where Co has a partly filled d or f shell, its levels are less sure, since its structures and spins come from semilocal functionals, and a hybrid too can misplace such a shell.", "An electron that might trap itself beside it wasn't sought. Only the nearest neighbours are listed, so longer bonds may be left out.", "The remaining notes are on the crystal's structure and ground state.", "The gap in r²SCAN is typically 20 to 30% too narrow, by our tests."], "caution": "Some of these results are doubtful; see the notes after them.", "structure": {"cell": {"a": 8.235, "b": 9.185, "c": 5.159}, "sites": [["Ba", "2a", 0, 0, 0], ["Ca", "2b", 0, 0.5, 0.4207], ["Ga", "8e", 0.2084, 0.3325, 0.9495], ["O", "4c", 0.1925, 0, 0.5633], ["O", "4d", 0, 0.3262, 0.0786], ["O", "8e", 0.2047, 0.3345, 0.5918]], "relaxed_in": "r²SCAN", "starting_structure": "a measured one from the Crystallography Open Database"}, "values": {"host_band_gap_eV": 4.93, "stable_charges": [1, 0, -1], "further_charges_may_be_stable": true, "transition_levels": [{"charges": "+1/0", "above_valence_band_eV": 1.27, "below_conduction_band_eV": 3.66}, {"charges": "0/-1", "above_valence_band_eV": 3.08, "below_conduction_band_eV": 1.85}]}, "ground_state": {"method": "r²SCAN", "program": "our DFT code", "energy_above_hull_meV_per_atom": 0, "magnetic_order": "none"}, "notes_on_the_results": {"notes": ["VASP then ran HSE06 on six of the defect's structures and on the perfect cell, with the atoms held. Those are the states that were stable in r²SCAN or might become so, with any other spin that lay lowest in PBEsol but that neither of the two could hold, and the hybrid hasn't tested any other charge. The valence-band top is the perfect cell's highest level, moved by r²SCAN's step from its k-point to the true top, and the gap of 4.9 eV is HSE06's by our DFT code.", "As the Fermi level rises through the gap, the defect's charge goes from +1 to 0, then −1. (+1/0) lies 1.27 eV above the valence-band top and 3.66 eV below the conduction-band bottom. (0/−1) lies 3.08 eV above the valence-band top and 1.85 eV below the conduction-band bottom.", "Counting from the valence-band top, the study from r²SCAN's energies, in the same gap, has (+2/+1) at 0.20 eV; (+1/0) at 1.89 eV; (0/−1) at 3.44 eV.", "At a charge of 0, with four unpaired electrons and 80% of the atoms' spin on one Co, it has 4 O at 1.85 Å, where Ga had 4 O at 1.84 Å. At a charge of −1, with three unpaired electrons and 92% of the atoms' spin on one Co, it has 4 O at 1.93 to 1.96 Å, where Ga had 4 O at 1.84 Å. At a charge of +1, with five unpaired electrons and 67% of the atoms' spin on one Co, it has 4 O at 1.79 Å, where Ga had 4 O at 1.84 Å.", "In HSE06 some of the charge is in a band at a charge of −2, so that state is left out.", "At a charge of +4 the run of a structure that isn't among the stable ones in r²SCAN didn't finish soundly, and is left out.", "In r²SCAN another spin lay about as low at a charge of +2. The hybrid may not have been run with that spin, so such a charge may be more stable than it seems here.", "HSE06 often makes so wide a gap too narrow, by a few tenths of an eV or, in the widest, by over 2 eV, so levels may lie further from one edge or both than is given, and one just inside the true gap may be missed."]}, "run_times": {"this_property": ["Our DFT code, r²SCAN single point (14 atoms, 45 k-points): 12 s on 4 vCPUs (Intel Xeon).", "Our DFT code, HSE06 single point with band energies (14 atoms, 32 k-points, bands at 1 k-point): 92 s on 16 vCPUs (Intel Xeon).", "Our DFT code, r²SCAN single point with band energies (14 atoms, 144 k-points, bands at 4 k-points): 12 s on 4 vCPUs (AMD EPYC).", "Our DFT code, r²SCAN DFPT Γ-point phonons, permittivity and Born charges with their ground state (14 atoms, 45 k-points, further k-points of its own for the field's response): 32 s on 16 vCPUs (AMD EPYC).", "pydefect, finite-size charge corrections, 48 runs: 2 to 3 s each on 4 vCPUs, summing to 1.9 min.", "Its runs, timed or not, include those on the perfect crystal, and the semilocal search for the defect's structures."]}}